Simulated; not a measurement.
{"title": "A matched pair for the selective deposition of Ru: RuO₄, with HCOOH as the inhibitor, on TiN(100) and on SiO₂", "precursor": "RuO₄ [ruthenium tetroxide]", "inhibitor": "HCOOH [formic acid]", "co-reactant": "H₂ [hydrogen]", "series": ["Selective deposition: each precursor, after HCOOH [formic acid], on two surfaces. The first is bare TiN(100), and the second is amorphous SiO₂ with 4.1 OH per nm²", "Selective deposition: RuO₄ [ruthenium tetroxide], after each inhibitor, on two surfaces. The first is bare TiN(100), and the second is amorphous SiO₂ with 4.1 OH per nm²"], "method": "Plane-wave PAW DFT, on periodic slabs. Learned potentials quenched any glass and proposed the poses and paths, and r²SCAN+rVV10 refined the lowest, so it gives the structures, bond lengths and charges. The other functionals' energies are single points on those structures, with hybrids only where the slab has a gap. A lower pose or path may exist, and only a few sorts of first reaction were searched. On a layer those were up to three sorts at what is left of the surface, and one attack on the inhibitor.", "known_errors": "Such calculations failed our test of whether they predict a measured selectivity. A kinetic rule, which we fixed beforehand, turned their energies into a call of growth on one surface, on the other, or with no selectivity. It was right for 22 of 50 published cases (44%), where always saying “no selectivity” is right for 25. Of the 25 selective cases it got 6 and had 3 backwards, and it called 9 of the other 25 selective. Where all the functionals agreed it was right for 19 of 38. On 24 further cases it got 11, as does that same guess. This tests the slabs, the energies and that rule together, and says nothing of any one energy's accuracy. The simpler comparisons of rates that are given here weren't tested themselves, and neither they nor the methods' agreement should be read as a forecast of whether or where a film grows. Each surface is one small, ideal patch, which is taken to stay as it is. A rate is that of the most reactive site that was found, however scarce, so a face with few such sites can seem as reactive as one with many. Steps, grain boundaries, dirt, later reactions, the precursor's decomposition in the gas and the growth of nuclei are left out, so a ratio of first steps' rates isn't a film's selectivity. This method's transition states missed our check against measurements: r²SCAN+rVV10 put 18 of 19, mostly of small molecules on silicon and metals, lower against the gas than experiments do, and was off by 0.38 eV on average (76% of their mean size, or 3.7 decades in a rate at 250 °C), and rev-vdW-DF2 by 0.30 eV (59%). A second check judged r²SCAN+rVV10's mean errors by pass marks that we fixed beforehand. Its measurements are mostly of small molecules, and its desorptions mostly of weakly bound ones, near 200 K. The 55 free-energy barriers to desorption from metals were 22% off, mostly too high, which passes, but is no better than guessing one value for all (rev-vdW-DF2 was 30% off, mostly too low, and misses). Without Au and Ag r²SCAN+rVV10's error is 32%, which would miss. The 31 on bare oxides and graphite were 18% off, which passes (rev-vdW-DF2 was 29% off, and misses). The 20 prefactors of desorption were 1.5 decades off, mostly too high, which only just passes, but is no better than guessing one value for all. The 16 free-energy barriers to a first reaction on metals were 26% off, mostly too low, which misses (rev-vdW-DF2 was 26% off, mostly too low, and misses). The 14 free-energy barriers to a layer's decomposition on metals were 51% off, mostly too high, which misses, and is no better than guessing one value for all (rev-vdW-DF2 was 50% off, and misses). The worst was four times too high, in a perfect layer that left its fragments no free site, and 3 more layers gave no value. The 10 chances that a precursor reacts at a collision were 4.2 decades off, too high in 8, which misses, and is no better than guessing one value for all (rev-vdW-DF2 was 4.0 decades off, too high in 8, and misses). About half of those references are our estimates from the dose that saturates a face, whereas the calculation is for its best site. The 12 chances that H₂ or CH₄ reacts at a collision with a metal were 1.6 decades off, too high in 12, which passes (rev-vdW-DF2 was 1.0 decades off, too high in 10, and passes). The 43 full layers' densities were 27% off, which misses. On metals the outcome was right for 42 of 43 molecules that react on heating, and 18 of 27 that leave whole, which misses. Another 5 of its slowest cases hadn't ended. No rate was checked for a precursor of Mo, Ru or Hf, on a native oxide, or for any precursor on a layer. The SiO₂ slab isn't in its lowest form. The values here count from the slab as it was prepared, unless they say otherwise.", "definitions": "Energies are electronic ones, in eV, with no zero-point term. A binding energy, a top and a reaction energy count from the surface and the molecule apart, and are negative where they lie lower. A reaction's top is its highest saddle, or what stands in for one, and its products may lie higher still. Its barrier is that top above the whole molecule's bound state, as it's given. No barrier was searched between that state and the gas or a path's start, so the desorption barrier is taken as the binding's size. A reaction's values are those of the site where its path was followed, and its product may lie lower at another. A table of the fastest reaction's rates takes each method's own fastest at each temperature. But on a layer each reaction's way in from the gas was followed too, and gives the top where it's the harder step. A layer's loss counts from the intact layer, with any co-reactant apart. It's that of one of the better-held molecules, so a weaker one may go sooner, and the last ones later. A method that has no value for it is given r²SCAN+rVV10's in the fates. Those and the uptakes are a freshly dosed layer's, before any co-reactant. A star marks what is bound to the surface, and ·H a molecule or ligand that has taken up a hydrogen.", "rates": {"about": "Rates are by transition-state theory, from each named method's energies on r²SCAN+rVV10's structures, with a value for each temperature. The spread is the range of the methods' logarithms. rev-vdW-DF2 and optB88-vdW are close kin, so their agreement shows little. Gases are ideal, with their translation, rigid rotation, symmetry number and spin. Calculated vibrations are r²SCAN+rVV10's harmonic ones, of the whole molecule and of the surface's light atoms that it engages. A small imaginary one counts as real, and any under 50 cm⁻¹ is raised to that. Vibrations from the clean face are r²SCAN+rVV10's harmonic ones for the same sort of state without the inhibitor, so they leave out any entropy that crowding takes. Estimated vibrations come from a rule of ours, which turns a gas's rigid motions into soft vibrations and is fitted to calculated ones, so their prefactors are only typical ones. On 919 calculated states, most of them outside that fit, it misses the free energy's thermal part by 12% on average (about 13-fold in a rate at 280 °C), and by far more with bulky ligands, so it's shifted to match a like calculated state where there is one. Every site is taken to cover 0.2 nm², to match the calculated one, to ignore its neighbours and to trap each molecule that strikes it while it's empty. Desorption follows from that by detailed balance. “At once” marks a constant over kT/h, about 10¹³ s⁻¹, where this theory fails and no spread is given. A reaction's rate is how fast an unreacted site is converted for good, if that were its only reaction. A product can fall back until its by-product leaves, or until a further step uses it up, which is assumed to take a second. Only the time that a site spends unreacted is counted, so a rate can exceed that step's. A layer's group that leaves as a molecule counts as lost only once it's in the gas. An H atom that splits off an arriving molecule on a metal is assumed not to return. The rate includes the wait for a molecule, so it can't exceed the collisions, and methods that all reach that limit may still differ on the barrier. Tunnelling, other conformers and a weakly bound molecule's free gliding are left out, so the spread isn't the whole error. These are single steps on an ideal face, and not rates of growth.", "celsius": [150, 250, 350], "pressures_Pa": {"precursor": 10, "inhibitor": 100, "co-reactant": 100}}, "surfaces": {"TiN(100)": {"is": "bare TiN(100)", "work_function_eV": {"r²SCAN+rVV10": 2.79}}, "SiO₂": {"is": "amorphous SiO₂ with 4.1 OH per nm²", "note": "This is one patch of 1.5 nm² of one glass, whose sites differ from each other and from other patches'. It has strained small rings, and hollows about 5 Å deep.", "slab's_band_edges_from_the_vacuum_eV": {"r²SCAN+rVV10": {"highest_filled": -8.15, "lowest_empty": -1.93}, "HSE06-D3(BJ)": {"highest_filled": -9.09, "lowest_empty": -1.75}}}}, "precursor_on_the_clean_surfaces": {"TiN(100)": {"cell": "1.16 nm², 104 atoms before the gas, 3×3 k-points and 540 eV", "doubts": ["Some of these results are doubtful; see the notes after them."], "whole_molecule": {"held_by": "4 bonds between its O and the face's Ti and 1 bond between its Ru and the face's N", "shortest_distances_Å": {"its O to the face's Ti": 1.73, "its Ru to the face's N": 1.98}, "its_most_stretched_bond": "Ru–O, by 22%", "bader_charge_of_the_bound_molecule_e": -2.63, "binding_energy_eV": {"r²SCAN+rVV10": -8.75, "rev-vdW-DF2": -7.29, "optB88-vdW": -7.72, "spread": "1.46 eV (17%)"}, "vibrations": "calculated", "desorption": {"log10_prefactor_per_second_at_250_C": 17.5, "log10_rate_constant_per_second": {"r²SCAN+rVV10": [-85.8, -66.1, -52.7], "rev-vdW-DF2": [-68.4, -51.9, -40.8], "optB88-vdW": [-73.5, -56.1, -44.3], "spread": [17.4, 14.2, 11.9]}}}, "fastest_reaction_by_r²SCAN+rVV10_at_250_C": {"equation": "RuO₄ → RuO₂* + O* + O*, in which further bonds part too", "doubts": ["Some of these results are doubtful; see the notes after them."], "sort": "scission of its Ru–O bond", "lengths_at_its_top_Å": {"Ru–O, parting": 2.93}, "bader_charge_of_the_gas's_atoms_at_its_end_e": -3.13, "barrier_eV": {"r²SCAN+rVV10": 1.77, "rev-vdW-DF2": 1.67, "optB88-vdW": 1.65, "spread": "0.12 eV (7%)"}, "top_eV": {"r²SCAN+rVV10": -6.99, "rev-vdW-DF2": -5.62, "optB88-vdW": -6.07, "spread": "1.37 eV (20%)"}, "reaction_energy_eV": {"r²SCAN+rVV10": -7.85, "rev-vdW-DF2": -6.43, "optB88-vdW": -6.95, "spread": "1.42 eV (18%)"}, "vibrations": "calculated", "log10_prefactor_per_second_at_250_C": 12.9, "notes_on_the_results": {"doubts": ["By r²SCAN+rVV10 at 250 °C its product mostly falls back, so its rate rests on the assumed further step, and would be higher if that is quicker.", "One of its bonds parts where no saddle was located, so its saddle is that of another stage.", "Bonds other than its own changed too, and the energies include that."]}}, "log10_rate_of_the_fastest_reaction_per_site_per_second": {"r²SCAN+rVV10": [-10.1, -8.1, -6.7], "rev-vdW-DF2": [-9.6, -7.7, -6.3], "optB88-vdW": [-8.6, -6.8, -5.6], "spread": [1.5, 1.3, 1.1]}, "notes_on_the_results": {"doubts": ["The bound molecule has a bond far longer than in the gas (Ru–O, by 22%), so it's only loosely called whole."]}}, "SiO₂": {"cell": "1.45 nm², 101 atoms before the gas, 1×1 k-points and 540 eV", "whole_molecule": {"held_by": "no bond or hydrogen bond, going by distances", "shortest_distances_Å": {"its Ru to the face's O": 3.24}, "bader_charge_of_the_bound_molecule_e": -0.02, "binding_energy_eV": {"r²SCAN+rVV10": -0.64, "rev-vdW-DF2": -0.49, "optB88-vdW": -0.7, "HSE06-D3(BJ)": -0.7, "ωB97M-V": -0.62, "spread": "0.21 eV (33%)"}, "vibrations": "calculated", "desorption": {"log10_prefactor_per_second_at_250_C": 15.2, "log10_rate_constant_per_second": {"r²SCAN+rVV10": [8.9, 10.1, 10.9], "rev-vdW-DF2": [10.6, 11.5, 12.1], "optB88-vdW": [8.2, 9.5, 10.4], "HSE06-D3(BJ)": [8.2, 9.6, 10.5], "ωB97M-V": [9.1, 10.3, 11.1], "spread": [2.4, 2.0, 1.7]}}}, "fastest_reaction_by_r²SCAN+rVV10_at_250_C": {"equation": "O–H* + RuO₄ → O–RuO₃(OH)*", "doubts": ["Some of these results are doubtful; see the notes after them."], "sort": "addition of the face's O–H to its oxo ligand", "lengths_at_its_top_Å": {"O–H, parting": 1.39, "H–O, forming": 1.07, "Ru–O, forming": 2.22}, "bader_charge_of_the_gas's_atoms_at_its_end_e": -0.1, "barrier_eV": {"r²SCAN+rVV10": 1.28, "rev-vdW-DF2": 1.2, "optB88-vdW": 1.24, "HSE06-D3(BJ)": 1.5, "ωB97M-V": 1.59, "spread": "0.39 eV (30%)"}, "top_eV": {"r²SCAN+rVV10": 0.64, "rev-vdW-DF2": 0.71, "optB88-vdW": 0.53, "HSE06-D3(BJ)": 0.81, "ωB97M-V": 0.97, "spread": "0.44 eV (69%)"}, "reaction_energy_eV": {"r²SCAN+rVV10": 0.51, "rev-vdW-DF2": 0.62, "optB88-vdW": 0.41, "HSE06-D3(BJ)": 0.64, "ωB97M-V": 0.67, "spread": "0.26 eV (51%)"}, "vibrations": "calculated", "log10_prefactor_per_second_at_250_C": 11.0, "notes_on_the_results": {"doubts": ["By r²SCAN+rVV10 at 250 °C its product mostly falls back, so its rate rests on the assumed further step, and would be higher if that is quicker."]}}, "log10_rate_of_the_fastest_reaction_per_site_per_second": {"r²SCAN+rVV10": [-19.1, -17.8, -16.9], "rev-vdW-DF2": [-20.4, -18.8, -17.7], "optB88-vdW": [-17.9, -16.8, -16.0], "HSE06-D3(BJ)": [-20.7, -19.1, -17.9], "ωB97M-V": [-21.1, -19.4, -18.2], "spread": [3.2, 2.6, 2.2]}}}, "inhibitor_on_the_clean_surfaces": {"TiN(100)": {"cell": "1.16 nm², 104 atoms before the gas, 3×3 k-points and 540 eV", "whole_molecule": {"held_by": "1 bond between its O and the face's Ti and 1 hydrogen bond between its H and the face's N", "shortest_distances_Å": {"its O to the face's Ti": 2.18, "its H to the face's N": 1.5}, "its_most_stretched_bond": "O–H, by 12%", "bader_charge_of_the_bound_molecule_e": -0.13, "binding_energy_eV": {"r²SCAN+rVV10": -1.17, "rev-vdW-DF2": -1.0, "optB88-vdW": -1.07, "spread": "0.17 eV (15%)"}, "vibrations": "calculated", "desorption": {"log10_prefactor_per_second_at_250_C": 17.1, "log10_rate_constant_per_second": {"r²SCAN+rVV10": [3.4, 6.1, 7.8], "rev-vdW-DF2": [5.4, 7.7, 9.2], "optB88-vdW": [4.7, 7.1, 8.7], "spread": [2.0, 1.6, 1.4]}}}, "fastest_reaction_by_r²SCAN+rVV10_at_250_C": {"equation": "HCOOH → O₂CH* + H*, by O–H scission, with the H going to the face's N", "sort": "scission of its O–H bond at the face's N", "lengths_at_its_top_Å": {"O–H, parting": 1.12, "H–N, forming": 1.43}, "bader_charge_of_the_gas's_atoms_at_its_end_e": -0.42, "barrier_eV": {"r²SCAN+rVV10": 0.0, "rev-vdW-DF2": 0.01, "optB88-vdW": 0.01, "spread": "0.01 eV"}, "reaction_energy_eV": {"r²SCAN+rVV10": -1.89, "rev-vdW-DF2": -1.58, "optB88-vdW": -1.7, "spread": "0.31 eV (16%)"}, "vibrations": "calculated", "log10_prefactor_per_second_at_250_C": 12.7}, "log10_rate_of_the_fastest_reaction_per_site_per_second": {"r²SCAN+rVV10": [5.6, 5.5, 5.5], "rev-vdW-DF2": [5.6, 5.5, 5.5], "optB88-vdW": [5.6, 5.5, 5.5], "spread": [0.0, 0.0, 0.0]}, "other_reactions": [{"equation": "HCOOH → CHO₂* + H*, by C–H scission, on the face's metal atoms", "doubts": ["Some of these results are doubtful; see the notes after them."], "r²SCAN+rVV10": {"reaction_energy_eV": -0.68}, "notes_on_the_results": {"doubts": ["Its top has no imaginary vibration among the atoms that were moved, so it's very flat, or needs more of the face to move.", "Its reaction energy is that of a lower form of the product, to which no way was calculated."]}}]}, "SiO₂": {"cell": "1.45 nm², 101 atoms before the gas, 1×1 k-points and 540 eV", "whole_molecule": {"held_by": "2 hydrogen bonds between its O and the face's H and 1 hydrogen bond between its H and the face's O", "shortest_distances_Å": {"its O to the face's H": 1.73, "its H to the face's O": 1.77}, "bader_charge_of_the_bound_molecule_e": 0.01, "binding_energy_eV": {"r²SCAN+rVV10": -0.91, "rev-vdW-DF2": -0.85, "optB88-vdW": -0.94, "HSE06-D3(BJ)": -0.9, "ωB97M-V": -0.86, "spread": "0.09 eV (10%)"}, "vibrations": "calculated", "desorption": {"log10_prefactor_per_second_at_250_C": 17.3, "log10_rate_constant_per_second": {"r²SCAN+rVV10": [7.7, 9.5, 10.8], "rev-vdW-DF2": [8.5, 10.2, 11.3], "optB88-vdW": [7.4, 9.3, 10.6], "HSE06-D3(BJ)": [7.8, 9.7, 10.9], "ωB97M-V": [8.3, 10.0, 11.2], "spread": [1.1, 0.9, 0.7]}}}, "fastest_reaction_by_r²SCAN+rVV10_at_250_C": {"equation": "OH* + HCOOH → O₂CH* + H₂O", "doubts": ["Some of these results are doubtful; see the notes after them."], "sort": "condensation of its O–H with the face's O–H group", "lengths_at_its_top_Å": {"O–H, parting": 2.95, "Si–O, parting": 2.04, "H–O, forming": 0.96, "Si–O, forming": 1.71}, "barrier_eV": {"r²SCAN+rVV10": 0.93, "rev-vdW-DF2": 0.94, "optB88-vdW": 0.98, "HSE06-D3(BJ)": 0.99, "ωB97M-V": 0.92, "spread": "0.07 eV (8%)"}, "reaction_energy_with_the_by_product_in_the_gas_eV": {"r²SCAN+rVV10": 0.1, "rev-vdW-DF2": 0.12, "optB88-vdW": 0.08, "HSE06-D3(BJ)": 0.09, "ωB97M-V": 0.07, "spread": "0.05 eV (50%)"}, "the_same_with_the_product_settled_to_a_lower_form_which_the_rates_do_not_use_eV": {"r²SCAN+rVV10": -0.04, "rev-vdW-DF2": -0.03, "optB88-vdW": -0.08, "HSE06-D3(BJ)": -0.06, "ωB97M-V": -0.05, "spread": "0.05 eV"}, "desorption_barrier_of_the_by_product_eV": {"r²SCAN+rVV10": 0.57, "rev-vdW-DF2": 0.52, "optB88-vdW": 0.57, "HSE06-D3(BJ)": 0.54, "ωB97M-V": 0.49, "spread": "0.08 eV (14%)"}, "vibrations": "calculated and estimated", "log10_prefactor_per_second_at_250_C": 11.9, "notes_on_the_results": {"doubts": ["A stretch of its way has no located saddle, and a higher one may lie there.", "Its top has no imaginary vibration among the atoms that were moved, so it's very flat, or needs more of the face to move."]}}, "log10_rate_of_the_fastest_reaction_per_site_per_second": {"r²SCAN+rVV10": [-0.8, -0.7, -0.5], "rev-vdW-DF2": [-1.7, -1.4, -1.2], "optB88-vdW": [-1.0, -0.8, -0.7], "HSE06-D3(BJ)": [-1.6, -1.3, -1.1], "ωB97M-V": [-1.3, -1.1, -0.9], "spread": [0.9, 0.7, 0.7]}, "other_reactions": [{"equation": "HCOOH → O₂CH* + H*, by O–H scission, opening one of the face's Si–O bonds", "doubts": ["Some of these results are doubtful; see the notes after them."], "r²SCAN+rVV10": {"reaction_energy_eV": -1.07}, "notes_on_the_results": {"doubts": ["A path with a saddle 0.11 eV lower was passed over, for its poorer product or its other stages.", "Its reaction energy is that of a lower form of the product, to which no way was calculated."]}}]}}, "inhibitor_layers": {"TiN(100)": {"form": "a layer of CHO₂ from HCOOH, held by O–Ti bonds (HCOOH → CHO₂* + ½ H₂)", "doubts": ["Some of these results are doubtful; see the notes after them."], "molecules_in_the_cell": 10, "molecules_per_nm2": 5.6, "height_Å": 3.7, "bonds_to_the_face": {"O–Ti": {"for_each_molecule": 2.0, "mean_Å": 2.06}}, "share_of_the_face_hidden_from_above": 0.81, "widest_opening_from_above_Å": 1.7, "widest_opening_with_one_missing_Å": 2.9, "energy_of_adding_the_first_eV": {"r²SCAN+rVV10": -2.55, "rev-vdW-DF2": -2.24, "optB88-vdW": -2.39, "spread": "0.31 eV (12%)"}, "loss_by_heat": {"equation": "CHO₂* → H* + CO₂", "doubts": ["Some of these results are doubtful; see the notes after them."], "top_eV": {"r²SCAN+rVV10": 2.19, "rev-vdW-DF2": 2.07, "optB88-vdW": 2.08, "spread": "0.12 eV (5%)"}, "note": "In r²SCAN+rVV10 its top is crossed far faster than this, and the rate is set by the escape of what leaves.", "reaction_energy_with_the_by_product_adsorbed_eV": {"r²SCAN+rVV10": 2.14, "rev-vdW-DF2": 2.05, "optB88-vdW": 2.04, "spread": "0.10 eV (5%)"}, "reaction_energy_with_the_by_product_in_the_gas_eV": {"r²SCAN+rVV10": 2.91, "rev-vdW-DF2": 2.7, "optB88-vdW": 2.79, "spread": "0.21 eV (7%)"}, "vibrations": "calculated", "log10_rate_per_molecule_per_second": {"r²SCAN+rVV10": [-15.4, -9.2, -5.0], "rev-vdW-DF2": [-12.8, -7.1, -3.2], "optB88-vdW": [-13.9, -8.0, -4.0], "spread": [2.6, 2.1, 1.8]}, "notes_on_the_results": {"doubts": ["A stretch of its way has no located saddle, and a higher one may lie there."]}}, "loss_by_H₂": {"equation": "CHO₂* + H₂ → HCOOH + H*", "doubts": ["Some of these results are doubtful; see the notes after them."], "top_eV": {"r²SCAN+rVV10": 1.88, "rev-vdW-DF2": 1.9, "optB88-vdW": 1.94, "spread": "0.06 eV (3%)"}, "note": "In r²SCAN+rVV10 its top is crossed far faster than this, and the rate is set by the escape of what leaves.", "reaction_energy_with_the_by_product_adsorbed_eV": {"r²SCAN+rVV10": 1.64, "rev-vdW-DF2": 1.64, "optB88-vdW": 1.67, "spread": "0.03 eV (2%)"}, "reaction_energy_with_the_by_product_in_the_gas_eV": {"r²SCAN+rVV10": 2.87, "rev-vdW-DF2": 2.7, "optB88-vdW": 2.84, "spread": "0.17 eV (6%)"}, "vibrations": "calculated", "log10_rate_per_molecule_per_second": {"r²SCAN+rVV10": [-25.9, -19.3, -14.8], "rev-vdW-DF2": [-23.9, -17.7, -13.5], "optB88-vdW": [-25.6, -19.0, -14.6], "spread": [2.0, 1.6, 1.3]}, "notes_on_the_results": {"doubts": ["A stretch of its way has no located saddle, and a higher one may lie there."]}}, "notes_on_the_results": {"doubts": ["The program warned of the cell with 1 molecule (density in vacuum).", "The program warned of the cell with 2 molecules (density in vacuum).", "The program warned of the cell with 3 molecules (density in vacuum).", "The program warned of the cell with 4 molecules (density in vacuum).", "The program warned of the cell with 6 molecules (density in vacuum).", "The program warned of the cell with 7 molecules (density in vacuum).", "The program warned of the cell with 8 molecules (density in vacuum).", "The program warned of the cell with 9 molecules (density in vacuum).", "The program warned of the cell with 10 molecules (density in vacuum).", "The program warned of the cell with 11 molecules (density in vacuum).", "The program warned of the layer with a hole (density in vacuum)."]}}, "SiO₂": {"form": "a layer of CHO₂ from HCOOH, held by O–Si bonds, in place of some of the face's OH (HCOOH + OH* → CHO₂* + H₂O)", "molecules_in_the_cell": 6, "molecules_per_nm2": 4.1, "height_Å": 1.2, "bonds_to_the_face": {"O–Si": {"for_each_molecule": 1.0, "mean_Å": 1.65}}, "share_of_the_face_hidden_from_above": 0.53, "widest_opening_from_above_Å": 4.7, "widest_opening_with_one_missing_Å": 4.8, "energy_of_adding_the_first_eV": {"r²SCAN+rVV10": -0.04, "rev-vdW-DF2": -0.04, "optB88-vdW": -0.08, "HSE06-D3(BJ)": -0.06, "ωB97M-V": -0.05, "spread": "0.04 eV"}, "loss_by_H₂": {"equation": "CHO₂* + H₂ → HCOOH + H*", "doubts": ["Some of these results are doubtful; see the notes after them."], "top_eV": {"r²SCAN+rVV10": 0.99, "rev-vdW-DF2": 1.05, "optB88-vdW": 1.13, "HSE06-D3(BJ)": 1.06, "ωB97M-V": 1.19, "spread": "0.20 eV (20%)"}, "reaction_energy_with_the_by_product_in_the_gas_eV": {"r²SCAN+rVV10": 0.97, "rev-vdW-DF2": 0.84, "optB88-vdW": 0.99, "HSE06-D3(BJ)": 0.83, "ωB97M-V": 0.93, "spread": "0.16 eV (16%)"}, "vibrations": "calculated", "log10_rate_per_molecule_per_second": {"r²SCAN+rVV10": [-10.0, -7.6, -5.9], "rev-vdW-DF2": [-10.8, -8.2, -6.5], "optB88-vdW": [-11.8, -9.0, -7.1], "HSE06-D3(BJ)": [-11.0, -8.3, -6.6], "ωB97M-V": [-12.4, -9.5, -7.6], "spread": [2.4, 1.9, 1.7]}, "notes_on_the_results": {"doubts": ["The layer is crowded, in that its weakest molecule gains 0.6 eV less than a lone one in r²SCAN+rVV10. Any one molecule's loss can relieve that, so a fast loss may only thin the layer."]}}, "notes_on_the_results": {"doubts": ["At 200 °C, with the inhibitor at 100 Pa and what it gives off at 0.1 Pa, this layer's free energy is about 0.8 eV a cell above that of a layer of 2 molecules, by r²SCAN+rVV10 and a lone molecule's thermal terms. So it would fill only with more of the inhibitor, or less of that gas."]}}}, "precursor_on_a_full_layer": {"TiN(100)": {"cell": "1.78 nm², with 200 atoms in the slab and its layer, 2×2 k-points and a cutoff of 540 eV", "doubts": ["Some of these results are doubtful; see the notes after them."], "whole_molecule": {"held_by": "the charge that it has traded with the surface, with no bond or hydrogen bond, going by distances", "shortest_distances_Å": {"its O to an inhibitor's H": 2.32}, "height_of_its_Ru_above_the_undisturbed_layer's_highest_heavy_atom_Å": 2.9, "bader_charge_of_the_bound_molecule_e": -0.54, "binding_energy_eV": {"r²SCAN+rVV10": -0.96, "rev-vdW-DF2": -0.74, "optB88-vdW": -0.89, "spread": "0.22 eV (23%)"}, "vibrations": "estimated", "desorption": {"log10_prefactor_per_second_at_250_C": 15.4, "log10_rate_constant_per_second": {"r²SCAN+rVV10": [5.3, 7.3, 8.6], "rev-vdW-DF2": [7.9, 9.3, 10.3], "optB88-vdW": [6.1, 7.9, 9.1], "spread": [2.6, 2.0, 1.7]}}}, "fastest_reaction_by_r²SCAN+rVV10_at_250_C": {"equation": "[CO₂]H* + RuO₄ → [CO₂]ORuO₂(OH)*, where the inhibitor's group is in square brackets", "sort": "an attack at a C–H bond of the inhibitor's, whose carbon is bonded to O", "lengths_at_its_top_Å": {"C–H, parting": 1.27, "H–O, forming": 1.38, "C–O, forming": 1.41}, "barrier_eV": {"r²SCAN+rVV10": 0.44, "rev-vdW-DF2": 0.63, "optB88-vdW": 0.67, "spread": "0.23 eV (52%)"}, "top_eV": {"r²SCAN+rVV10": -0.52, "rev-vdW-DF2": -0.11, "optB88-vdW": -0.23, "spread": "0.41 eV (79%)"}, "reaction_energy_eV": {"r²SCAN+rVV10": -2.47, "rev-vdW-DF2": -1.93, "optB88-vdW": -2.06, "spread": "0.54 eV (22%)"}, "vibrations": "estimated", "log10_prefactor_per_second_at_250_C": 10.8}, "log10_rate_of_the_fastest_reaction_per_site_per_second": {"r²SCAN+rVV10": [4.3, 4.1, 3.6], "rev-vdW-DF2": [0.8, 0.5, 0.4], "optB88-vdW": [2.2, 1.7, 1.3], "spread": [3.5, 3.6, 3.2]}, "other_reactions": [{"equation": "RuO₄ → RuO₃* + O*", "doubts": ["Some of these results are doubtful; see the notes after them."], "r²SCAN+rVV10": {"top_eV": -0.29, "reaction_energy_eV": -0.28}, "notes_on_the_results": {"doubts": ["At 250 °C its product mostly falls back.", "Its product has a RuO₃ with no bond to the face or the layer. Whether that would stay wasn't calculated.", "The single point of the reaction's top lies 0.10 eV below the run that made its structure, so the two are probably in different electronic states."]}}], "notes_on_the_results": {"doubts": ["The bound precursor is partly or wholly an ion, with no bond to the face or the layer. Such ions repel, so this binding holds only for about one to a cell, and doesn't show that they would fill the sites. No hybrid checked that transfer of charge, which semilocal functionals tend to overstate."]}}, "SiO₂": {"cell": "1.45 nm², with 113 atoms in the slab and its layer, 1×1 k-points and a cutoff of 540 eV", "not_searched": ["The layer leaves no site for addition of the face's O–H to its oxo ligand."], "whole_molecule": {"held_by": "no bond or hydrogen bond, going by distances", "shortest_distances_Å": {"its Ru to an inhibitor's O": 3.02}, "height_of_its_Ru_above_the_undisturbed_layer's_highest_heavy_atom_Å": -2.6, "bader_charge_of_the_bound_molecule_e": -0.04, "binding_energy_eV": {"r²SCAN+rVV10": -0.73, "rev-vdW-DF2": -0.49, "optB88-vdW": -0.75, "HSE06-D3(BJ)": -0.69, "ωB97M-V": -0.68, "spread": "0.26 eV (36%)"}, "vibrations": "estimated", "desorption": {"log10_prefactor_per_second_at_250_C": 15.4, "log10_rate_constant_per_second": {"r²SCAN+rVV10": [8.0, 9.5, 10.4], "rev-vdW-DF2": [10.9, 11.8, 12.4], "optB88-vdW": [7.8, 9.3, 10.3], "HSE06-D3(BJ)": [8.4, 9.8, 10.7], "ωB97M-V": [8.6, 9.9, 10.8], "spread": [3.1, 2.5, 2.1]}}}, "fastest_reaction_by_r²SCAN+rVV10_at_250_C": {"equation": "[CO₂]H* + RuO₄ → [CO₂]ORuO₂(OH)*, where the inhibitor's group is in square brackets", "doubts": ["Some of these results are doubtful; see the notes after them."], "sort": "an attack at a C–H bond of the inhibitor's, whose carbon is bonded to O", "lengths_at_its_top_Å": {"C–H, parting": 1.29, "H–O, forming": 1.27, "C–O, forming": 2.06}, "barrier_eV": {"r²SCAN+rVV10": 0.82, "rev-vdW-DF2": 0.75, "optB88-vdW": 0.88, "HSE06-D3(BJ)": 0.93, "ωB97M-V": 1.16, "spread": "0.41 eV (50%)"}, "top_eV": {"r²SCAN+rVV10": 0.09, "rev-vdW-DF2": 0.26, "optB88-vdW": 0.13, "HSE06-D3(BJ)": 0.23, "ωB97M-V": 0.48, "spread": "0.39 eV"}, "reaction_energy_eV": {"r²SCAN+rVV10": -2.48, "rev-vdW-DF2": -1.86, "optB88-vdW": -2.03, "HSE06-D3(BJ)": -3.2, "ωB97M-V": -3.65, "spread": "1.79 eV (72%)"}, "vibrations": "calculated and estimated", "log10_prefactor_per_second_at_250_C": 11.1, "notes_on_the_results": {"doubts": ["Its saddle wasn't followed down to the reactants and the products."]}}, "log10_rate_of_the_fastest_reaction_per_site_per_second": {"r²SCAN+rVV10": [-1.0, -0.9, -0.8], "rev-vdW-DF2": [-3.1, -2.6, -2.2], "optB88-vdW": [-1.5, -1.3, -1.1], "HSE06-D3(BJ)": [-2.7, -2.3, -1.9], "ωB97M-V": [-5.7, -4.6, -3.9], "spread": [4.7, 3.7, 3.1]}}}, "precursor_on_a_layer_with_one_molecule_missing": {"TiN(100)": {"cell": "1.78 nm², with 196 atoms in the slab and its layer, 2×2 k-points and a cutoff of 540 eV", "not_searched": ["No further reaction was searched, since in the learned potential the precursor reacts freely with the face itself."], "whole_molecule": {"held_by": "bonding of its O to the face's Ti", "shortest_distances_Å": {"its O to the face's Ti": 1.76}, "height_of_its_Ru_above_the_undisturbed_layer's_highest_heavy_atom_Å": 0.8, "bader_charge_of_the_bound_molecule_e": -1.52, "binding_energy_eV": {"r²SCAN+rVV10": -4.77, "rev-vdW-DF2": -3.78, "optB88-vdW": -4.17, "spread": "0.99 eV (21%)"}, "vibrations": "estimated", "desorption": {"log10_prefactor_per_second_at_250_C": 17.8, "log10_rate_constant_per_second": {"r²SCAN+rVV10": [-38.7, -27.9, -20.6], "rev-vdW-DF2": [-27.0, -18.4, -12.6], "optB88-vdW": [-31.6, -22.2, -15.8], "spread": [11.7, 9.5, 8.0]}}}, "fastest_reaction_by_r²SCAN+rVV10_at_250_C": {"equation": "RuO₄ → RuO₃* + O*", "doubts": ["Some of these results are doubtful; see the notes after them."], "sort": "scission of its Ru–O bond", "lengths_at_its_top_Å": {"Ru–O, parting": 2.7}, "barrier_eV": {"r²SCAN+rVV10": 0.68, "rev-vdW-DF2": 0.54, "optB88-vdW": 0.5, "spread": "0.18 eV (26%)"}, "top_eV": {"r²SCAN+rVV10": -4.09, "rev-vdW-DF2": -3.24, "optB88-vdW": -3.68, "spread": "0.85 eV (21%)"}, "reaction_energy_eV": {"r²SCAN+rVV10": -4.15, "rev-vdW-DF2": -3.33, "optB88-vdW": -3.77, "spread": "0.82 eV (20%)"}, "vibrations": "from the clean face and estimated", "log10_prefactor_per_second_at_250_C": 13.2, "notes_on_the_results": {"doubts": ["By r²SCAN+rVV10 at 250 °C its product mostly falls back, so its rate rests on the assumed further step, and would be higher if that is quicker."]}}, "log10_rate_of_the_fastest_reaction_per_site_per_second": {"r²SCAN+rVV10": [-7.1, -5.5, -4.5], "rev-vdW-DF2": [-5.1, -4.0, -3.2], "optB88-vdW": [-4.5, -3.5, -2.8], "spread": [2.6, 2.0, 1.7]}}, "SiO₂": {"cell": "1.45 nm², with 111 atoms in the slab and its layer, 1×1 k-points and a cutoff of 540 eV", "whole_molecule": {"held_by": "no bond or hydrogen bond, going by distances", "shortest_distances_Å": {"its Ru to an inhibitor's O": 2.98}, "height_of_its_Ru_above_the_undisturbed_layer's_highest_heavy_atom_Å": -3.1, "bader_charge_of_the_bound_molecule_e": -0.04, "binding_energy_eV": {"r²SCAN+rVV10": -0.72, "rev-vdW-DF2": -0.49, "optB88-vdW": -0.75, "HSE06-D3(BJ)": -0.71, "spread": "0.26 eV (36%)"}, "vibrations": "estimated", "desorption": {"log10_prefactor_per_second_at_250_C": 15.4, "log10_rate_constant_per_second": {"r²SCAN+rVV10": [8.2, 9.6, 10.5], "rev-vdW-DF2": [10.9, 11.7, 12.3], "optB88-vdW": [7.8, 9.3, 10.2], "HSE06-D3(BJ)": [8.3, 9.7, 10.6], "spread": [3.1, 2.4, 2.1]}}}, "fastest_reaction_by_r²SCAN+rVV10_at_250_C": {"equation": "[CO₂]H* + RuO₄ → [CO₂]ORuO₂(OH)*, where the inhibitor's group is in square brackets", "sort": "an attack at a C–H bond of the inhibitor's, whose carbon is bonded to O", "lengths_at_its_top_Å": {"C–H, parting": 1.31, "H–O, forming": 1.25, "C–O, forming": 2.1}, "barrier_eV": {"r²SCAN+rVV10": 0.91, "rev-vdW-DF2": 0.77, "optB88-vdW": 0.86, "HSE06-D3(BJ)": 0.87, "spread": "0.14 eV (15%)"}, "top_eV": {"r²SCAN+rVV10": 0.19, "rev-vdW-DF2": 0.28, "optB88-vdW": 0.11, "HSE06-D3(BJ)": 0.16, "spread": "0.17 eV (89%)"}, "reaction_energy_eV": {"r²SCAN+rVV10": -1.84, "rev-vdW-DF2": -1.36, "optB88-vdW": -1.58, "HSE06-D3(BJ)": -2.64, "spread": "1.28 eV (70%)"}, "vibrations": "calculated and estimated", "log10_prefactor_per_second_at_250_C": 11.8, "notes_on_the_results": {"doubts": ["The search met a form of the layer that lies 0.21 eV below the one that it was given, and its energies count from that."]}}, "log10_rate_of_the_fastest_reaction_per_site_per_second": {"r²SCAN+rVV10": [-1.5, -1.2, -0.9], "rev-vdW-DF2": [-2.6, -2.0, -2.0], "optB88-vdW": [-0.6, -0.4, -0.4], "HSE06-D3(BJ)": [-1.2, -0.9, -0.7], "spread": [2.0, 1.6, 1.6]}, "other_reactions": [{"equation": "O–H* + RuO₄ → O–RuO₃(OH)*", "r²SCAN+rVV10": {"top_eV": 0.95, "reaction_energy_eV": 0.77}, "notes_on_the_results": {"doubts": ["At 250 °C its product mostly falls back."]}}]}}, "comparison": {"about": "These are calculated steps on ideal slabs, and no forecast of whether or where a film grows, even where the methods agree. A rule that we built on such steps called 22 of 50 published cases of selective deposition rightly (44%), where always saying “no selectivity” gets 25. What follows comes from the same states as the rates above. The precursor's uptake is how often an empty site gains it for at least a second. Where the bound molecule stays that long, every collision is assumed to count, less any that a calculated saddle before that state turns back. Otherwise it's the collisions times the chance of its likeliest reaction that leaves its central atom there. It has a range where a product can fall back or carry that atom off, or where the whole molecule, if it ignored its neighbours, would fill most sites but leaves within a second, as the further step that uses that state up takes a second or no time. Where r²SCAN+rVV10 has a by-product leave within that second, its calculated exit is the further step, and gives no range. By our own criterion the inhibitor stays where a lone molecule takes the layer's form within 100 s at 100 Pa, and then can't return to the gas within a second. A form that loses an H to a metal, or an acidic one to a bare metallic nitride's N or a metal's adsorbed O (whose hop to the metal is assumed), stays instead unless it's over 0.2 eV uphill in free energy, with that H adsorbed or gone as H₂ at 0.1 Pa, and always where we lack the H's energy. The layer is then taken to be complete, unless heat removes one of its molecules, or takes one over the top of a scission on a metal (other than a β hydrogen's), within a second, which may only thin it, and the precursor then has no rate. Nor has it where a form that wouldn't last crosses such a top, or loses one of two fragments other than H, sooner than it returns to the gas. Otherwise, where no form stays the surface is taken to be clean, though a few molecules may still break there, and where only another form does, whose layer wasn't calculated, the precursor has no rate. A layer is full by our own cut-off on what a further molecule gains, and a missing molecule's site is as it was before the inhibitor came. Further bonds, cross-links and reactions of a molecule's leftover ligands are left out, and only a few sorts of loss were searched. A form that has given off a by-product is assumed not to return, though on a hydroxylated oxide it might, by taking a neighbouring OH's proton.", "the_inhibitor's_fate": {"TiN(100)": {"r²SCAN+rVV10": ["stays", "stays", "stays"], "rev-vdW-DF2": ["stays", "stays", "stays"], "optB88-vdW": ["stays", "stays", "stays"]}, "SiO₂": {"note": "These leave out its decomposition, which has no calculated rate.", "r²SCAN+rVV10": ["stays but may not fill its layer", "stays but may not fill its layer", "stays but may not fill its layer"], "rev-vdW-DF2": ["stays but may not fill its layer", "stays but may not fill its layer", "stays but may not fill its layer"], "optB88-vdW": ["stays but may not fill its layer", "stays but may not fill its layer", "stays but may not fill its layer"], "HSE06-D3(BJ)": ["stays but may not fill its layer", "stays but may not fill its layer", "stays but may not fill its layer"], "ωB97M-V": ["stays but may not fill its layer", "stays but may not fill its layer", "stays but may not fill its layer"]}}, "log10_of_the_precursor's_uptake_on_TiN(100)_over_that_on_SiO₂": {"without the inhibitor": {"r²SCAN+rVV10": ["11.3 to 23.4", "10.0 to 22.0", "9.1 to 21.1"], "rev-vdW-DF2": ["12.2 to 24.7", "10.7 to 23.1", "9.6 to 21.9"], "optB88-vdW": ["10.1 to 22.2", "9.0 to 21.1", "8.2 to 20.3"], "spread": [2.5, 2.0, 1.6]}}, "at_250_C": {"the inhibitor": "By r²SCAN+rVV10, on TiN(100) the inhibitor stays, and on SiO₂ it stays but may not fill its layer. On TiN(100) the layer's form lasts only if the H that it loses is carried off. On SiO₂ the full layer's free energy is about 0.7 eV a cell above that of 2 of its 6 molecules, with its by-product at 0.1 Pa, so it may not fill. On SiO₂ no rate is given for the layer's loss by heat.", "without the inhibitor": "By r²SCAN+rVV10, on TiN(100) the precursor binds by 8.8 eV and stays, and is assumed to be taken up at every collision, which is an upper limit, as any barrier on its way in is left out. On TiN(100) its bound state already has a bond far longer than in the gas, and so is partly reacted. On SiO₂ the precursor is taken up by reacting (O–H* + RuO₄ → O–RuO₃(OH)*), at under 10^-10 s⁻¹, or at about 10^-6 s⁻¹ if that product, which can fall back, is used up at once. Its calculated uptake is at least tenfold faster on TiN(100) by all 3 methods."}}}